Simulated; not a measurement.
{"material": "I4/mmm MoSi₂(001) on Pm-3n V₃Ge(100)", "family": "joints between two conductors", "design": {"substrate": "V3Ge", "film": "MoSi2", "fit": 1}, "method": "One abrupt interface between two stoichiometric slabs in vacuum, at 0 K, with the film strained to the substrate. Indices are on the axes of each space group's standard setting. Each crystal was relaxed beforehand in r²SCAN+rVV10 in VASP. The learned potential PET-MAD ranked its faces and endings, and with D3 chose the arrangement, and but for magnetic metals and some other magnets set the film's thinning and inner displacements and each slab's far face, which DFT holds as they are. r²SCAN+rVV10 in our DFT code (PAW, 480 eV, dipole correction) relaxed up to 6 Å on each side of the interface, and the same atoms of each slab alone, for up to three pairs of endings. The values are those of the pair with the highest work of separation less the cost of its two cuts, which is the potential's less what the bare slabs gain in DFT.", "check_against_measurements": {"summary": "The works were compared with published values for 30 pairs. The 6 pairs of solid elements, whose values rest on estimated surface energies, were 0.27 J/m² off (root mean square), but the 24 of a metal on a carbide, nitride or boride, mostly measured as liquid drops and then raised by 28% (the median by which the solid metals' calculated surface energies exceed their liquids' measured surface tensions), were 1.3 J/m² too high on average, and their differences hardly beat predicting none (1.15 against 1.26 J/m²). The work functions of 41 faces, nearly all of elements, were 0.31 eV off, and 0.11 eV too low on average. Works between other compounds, and the distance, are unchecked. About a fifth of the library was added after this comparison: most of its magnets, ordered alloys and semimetals, every crystal of over 24 atoms, and those with Pr, Nd or a noble gas.", "properties": {"work of separation": {"bar": "missed, with an error in a change of 1.18 J/m², against a bar of 0.45 and 1.44 for predicting no change", "least_change_taken_as_resolved": "1.45 J/m²"}, "contact potential": {"bar": "missed, with an error in a change of 0.41 eV, against a bar of 0.30 and 0.82 for predicting no change", "least_change_taken_as_resolved": "0.45 eV"}}}, "warnings": ["V₃Ge is taken to have no magnetic order, and so has no spin here, whether or not r²SCAN would give it a moment.", "Nothing tests how far the two crystals would react in time, or whether this interface could be grown. Other faces, endings or oxygen contents can give very different values."], "substrate": {"formula": "V3Ge", "space_group": "Pm-3n", "lattice_lengths_A": [4.73, 4.73, 4.73], "face": "(100)", "cells_in_the_ending": 1, "outer_planes_before_relaxing": "V, V₂Ge at 1.2 Å, V at 2.4 Å", "on_the_relaxed_bare_face": "each element's outermost atom lies at a depth of 0.0 Å for V and 1.0 Å for Ge", "bare_work_function_eV": 3.75}, "film": {"formula": "MoSi2", "space_group": "I4/mmm", "lattice_lengths_A": [3.198, 3.198, 7.817], "face": "(001)", "cells_in_the_ending": 1, "outer_planes_before_relaxing": "Si, Mo at 1.3 Å, Si at 2.6 Å", "on_the_relaxed_bare_face": "each element's outermost atom lies at a depth of 0.0 Å for Si and 1.2 Å for Mo", "note": "The lattice lengths are the unstrained crystal's, and the bare levels the strained film's.", "bare_work_function_eV": 4.68}, "fit": "2 cells of MoSi₂(001) on 1 of V₃Ge(100), with [1-10] along [010], in 22.4 Å² and 38 atoms; the film is strained by +4.6% and +4.6% in the plane and −0.7% along its normal", "values": {"work_of_separation_J_per_m2": 4.13, "shortest_distance_across_A": 2.41, "contact_potential_eV": 0.93}, "standard_errors": {"work_of_separation_J_per_m2": 0.02, "contact_potential_eV": 0.22, "shortest_distance_across_A": 0.02}, "definitions": {"work_of_separation_J_per_m2": "The energy to part the interface into two relaxed slabs, with the film still strained.", "shortest_distance_across_A": "The shortest distance between an atom of the substrate and one of the film.", "contact_potential_eV": "The film's work function less the substrate's, on the bare faces that join.", "standard_errors": "Rough allowances for tied endings, a field in a slab, charge in r²SCAN's bands or a semimetal's gap on the k-mesh. They aren't statistical, and leave out the method's own error."}, "search": ["the learned potential PET-MAD, with D3's dispersion, relaxed 32 placings of 2 pairs of endings, and has a work of separation of 4.31 J/m² for this one", "V₃Ge ends, before relaxing and in one cell of its face, in V, V₂Ge at 1.2 Å, V at 2.4 Å", "MoSi₂ ends, before relaxing and in one cell of its face, in Si, Mo at 1.3 Å, Si at 2.6 Å"], "other_endings": ["in the same DFT with V₃Ge ending in V₂Ge, V at 1.2 Å, V₂Ge at 2.4 Å, which ranks 0.01 J/m² behind: contact potential +0.48 eV and work of separation 4.09 J/m², with a bare work function of 4.20 eV for V₃Ge and Si–V nearest across (its joined cell's furthest atom, of Si, moved 0.34 Å)", "another pair of endings ties with the first, in this ranking or in the potential's alone, so its values could have come first"], "bonding": "shortest distance across 2.41 Å (Si–V, the film's atom first); contacts within 1.17 times their covalent radii and 0.7 Å of both atoms' shortest: Si–V 35.8 per nm² at 2.41–2.82 Å, Si–Ge 4.5 per nm² at 2.54 Å, Mo–V 4.5 per nm² at 2.56 Å", "structure": {"cell_A": [[4.73, 0.0, 0.0], [0.0, 4.73, 0.0], [0.0, 0.0, 35.84]], "symbols": "V V Ge V V V Ge V V V Ge V V V Ge V V V Ge V Si Mo Si Si Mo Si Si Mo Si Si Mo Si Si Mo Si Si Mo Si", "substrate_atoms": 20, "positions_from_the_learned_potential_A": [[1.03, 4.73, 7.13], [3.69, 4.73, 7.13], [2.36, 2.37, 7.06], [4.73, 2.37, 8.1], [2.36, 1.18, 9.39], [2.36, 3.55, 9.39], [4.73, 4.73, 9.46], [0.0, 2.37, 10.55], [1.18, 0.0, 11.74], [3.55, 0.0, 11.74], [2.36, 2.36, 11.74], [0.0, 2.36, 12.92], [2.36, 1.15, 14.05], [2.36, 3.54, 14.09], [4.73, 4.72, 14.11], [0.0, 2.36, 15.31], [1.17, 4.68, 16.48], [3.56, 4.69, 16.49], [2.36, 2.29, 16.34], [0.0, 2.49, 17.65], [0.03, 0.76, 28.78], [0.03, 3.13, 27.61], [0.04, 0.77, 26.34], [0.03, 3.13, 25.07], [0.03, 0.77, 23.81], [0.03, 3.13, 22.59], [0.03, 0.76, 21.23], [0.04, 3.1, 20.11], [0.02, 0.34, 18.7], [2.4, 3.13, 28.78], [2.4, 0.77, 27.61], [2.4, 3.13, 26.34], [2.4, 0.77, 25.07], [2.4, 3.13, 23.81], [2.4, 0.77, 22.5], [2.4, 3.15, 21.22], [2.4, 0.82, 19.89], [2.38, 3.36, 18.63]], "relaxed_positions_A": [[1.03, 4.73, 7.13], [3.69, 4.73, 7.13], [2.36, 2.37, 7.06], [4.73, 2.37, 8.1], [2.36, 1.18, 9.39], [2.36, 3.55, 9.39], [4.73, 4.73, 9.46], [0.0, 2.37, 10.55], [1.18, 0.0, 11.74], [3.55, 0.0, 11.74], [2.36, 2.36, 11.74], [0.0, 2.36, 12.92], [2.37, 1.16, 14.06], [2.37, 3.54, 14.12], [4.73, 4.7, 14.11], [0.01, 2.32, 15.33], [1.18, 4.69, 16.5], [3.56, 4.69, 16.51], [2.37, 2.29, 16.36], [0.01, 2.52, 17.69], [0.03, 0.81, 28.87], [0.02, 3.18, 27.7], [0.03, 0.81, 26.43], [0.02, 3.18, 25.16], [0.02, 0.81, 23.9], [0.02, 3.18, 22.67], [0.02, 0.77, 21.29], [0.03, 3.15, 20.18], [0.02, 0.35, 18.73], [2.39, 3.17, 28.87], [2.39, 0.81, 27.7], [2.39, 3.18, 26.43], [2.39, 0.81, 25.16], [2.39, 3.18, 23.9], [2.39, 0.81, 22.6], [2.39, 3.18, 21.29], [2.39, 0.83, 19.9], [2.38, 3.35, 18.66]], "largest_force_eV_per_A": 0.05}, "run_times": ["structure search with the learned potential PET-MAD and D3 (38 atoms): 87 s on 16 vCPUs (AMD EPYC).", "r²SCAN+rVV10 relaxation of a slab in our DFT code, 5 runs (18 to 38 atoms): 16 to 133 s each on 16 vCPUs (AMD EPYC, Intel Xeon).", "r²SCAN+rVV10 single point of a slab in our DFT code, 5 runs (18 to 38 atoms): 17 to 61 s each on 16 vCPUs (AMD EPYC, Intel Xeon)."]}